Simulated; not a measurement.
{"material": "amorphous Si₅₁B₃₇P₁₂ oxide", "nominal_atomic_percent": {"B": 12.87, "O": 65.22, "P": 4.17, "Si": 17.74}, "how_its_cells_were_made": "The learned potential PET-MAD-S 1.6 cooled 6 melts of about 100 atoms (starting temperature 4200 to 4500 K) at 120 K/ps, with its pressure corrected to DFT's, to 45% of their starting temperature, and then to 300 K in a few ps. VASP, in r²SCAN+rVV10 without spin, then relaxed each glass's atoms and volume at 0 K. Springs kept the hot anions from pairing. So fast a quench leaves more disorder than a real glass has, and the composition may really crystallise or unmix.", "cell": "Number 4 of 6. One cell's values scatter about the glass's.", "atoms_in_the_cell": {"B": 12, "O": 64, "P": 4, "Si": 18}, "structure": {"method": "A learned potential's quench, last relaxed in r²SCAN+rVV10 by our DFT code.", "cubic_cell_side_angstrom": 11.078, "positions_angstrom": {"B": [[6.35, 3.26, 8.17], [1.16, 8.87, 2.85], [2.99, 6.38, 6.51], [4.69, 0.03, 9.34], [4.49, 0.13, 2.55], [9.96, 10.08, 4.47], [10.36, 0.71, 8.79], [7.57, 8.53, 0.58], [0.53, 0.71, 5.65], [3.75, 8.78, 6.1], [10.53, 4.68, 9.68], [9.92, 0.28, 2.34]], "O": [[3.93, 8.49, 10.72], [7.75, 6.67, 9.41], [0.84, 8.08, 3.89], [5.64, 0.1, 8.34], [0.7, 4.25, 10.25], [0.69, 3.62, 4.06], [3.83, 0.2, 3.81], [5.37, 2.99, 5.18], [7.09, 7.4, 5.0], [1.78, 2.0, 10.27], [3.74, 7.55, 6.59], [7.83, 2.13, 4.73], [4.51, 9.76, 6.6], [5.12, 10.73, 10.59], [8.41, 7.85, 7.18], [3.14, 6.32, 0.71], [6.22, 8.62, 8.41], [10.62, 5.93, 4.6], [5.3, 5.26, 9.89], [1.91, 0.35, 5.31], [2.98, 9.15, 4.98], [9.25, 3.95, 3.52], [9.94, 1.81, 8.18], [3.37, 0.29, 9.06], [0.37, 1.84, 6.24], [9.42, 0.03, 9.52], [2.19, 3.41, 2.0], [3.07, 3.96, 4.34], [1.73, 10.14, 3.13], [7.37, 4.66, 5.46], [8.08, 9.75, 0.24], [1.74, 5.68, 3.18], [5.14, 1.22, 2.16], [1.26, 3.13, 8.06], [1.75, 10.44, 10.93], [3.43, 6.54, 9.21], [10.06, 10.22, 3.09], [1.04, 8.52, 1.58], [0.62, 0.26, 8.75], [7.39, 2.53, 2.17], [1.68, 7.8, 10.25], [4.41, 10.02, 1.89], [7.44, 4.97, 0.31], [3.1, 3.95, 9.52], [9.16, 9.08, 4.9], [10.67, 10.83, 5.35], [10.56, 9.08, 10.66], [5.2, 3.89, 2.78], [9.87, 5.55, 10.51], [7.04, 2.6, 7.17], [1.87, 6.4, 5.72], [5.08, 5.64, 4.81], [3.37, 5.3, 7.21], [10.11, 3.83, 6.11], [7.04, 9.86, 6.25], [5.56, 3.08, 0.37], [10.05, 0.22, 0.99], [5.12, 3.79, 7.92], [8.37, 7.42, 0.7], [10.16, 4.26, 8.48], [6.23, 8.49, 0.8], [6.29, 6.29, 7.2], [7.01, 3.35, 9.35], [9.65, 1.44, 2.97]], "P": [[1.94, 4.11, 3.25], [1.72, 3.36, 9.5], [3.1, 7.13, 10.58], [2.61, 10.5, 4.34]], "Si": [[8.39, 6.13, 10.79], [8.52, 2.52, 3.31], [10.75, 3.0, 7.38], [4.68, 4.14, 4.28], [9.53, 10.3, 10.89], [4.96, 9.43, 0.45], [7.16, 7.32, 8.1], [5.8, 2.68, 1.9], [10.39, 4.32, 4.62], [4.16, 5.0, 8.69], [7.95, 8.56, 5.79], [6.3, 4.19, 10.54], [6.92, 3.09, 5.66], [5.91, 9.88, 7.42], [1.89, 0.44, 9.73], [1.02, 6.55, 4.37], [6.47, 6.01, 5.59], [1.01, 8.99, 0.03]]}}, "density": {"method": "The volume that VASP's r²SCAN+rVV10 gave after the learned potential's quench.", "known_error": "It was 4% from the measured density (root mean square) in 45 oxide glasses and dense films.", "g_per_cm3": 2.18}, "thermal_conductivity": {"method": "Calculated by the harmonic theory of Allen and Feldman, in r²SCAN+rVV10 without spin, by our plane-wave PAW DFT code. That relaxed the cell's atoms again at its volume, to 0.003 eV/Å, and found its force constants by perturbation theory, at 500 eV and Γ. They were interpolated to 4×4×4 wavevectors, with the long-ranged forces of the Born charges. A mode's diffusivity sums its couplings to the others by the heat flux, and we gave that sum's delta function a Gaussian's standard deviation of 1.7 meV, which is four spacings of the lower half of the modes. The modes have Bose–Einstein statistics, and the structure is frozen at every temperature. Anharmonicity, the long free paths of sound waves, any electrons' heat and a film's interfaces are left out.", "known_error": "It usually reads low, and it failed its check on films. For about 55 bulk oxide glasses at room temperature, it gave a median 0.8 of the measured value, and 0.65 to 1.1 for eight in ten. About a quarter of those were measured as diffusivities, which we multiplied by our own heat capacities. For 19 oxide and nitride films the median was 0.8 too, but that range was 0.5 to 1.6, and it predicted the changes between one laboratory's films no better than assuming none. In–Zn and In–Ga–Zn oxides read 0.45 to 0.75, and no oxide of Hf or Zr could be checked. Other temperatures are nearly unchecked, and the cold values can be much lower still, as Si₃N₄'s was at 100 K.", "at_300_k_w_per_m_k": 0.658, "along_x_y_and_z_at_300_k_w_per_m_k": [0.701, 0.647, 0.626], "by_temperature_w_per_m_k": {"100 K": 0.321, "150 K": 0.439, "200 K": 0.53, "250 K": 0.601, "300 K": 0.658, "400 K": 0.741, "500 K": 0.797, "600 K": 0.835}}, "dielectric_response": {"method": "Perturbation theory in r²SCAN+rVV10 by our DFT code, on a shifted 2×2×2 mesh, with the ions' part from the harmonic modes at Γ. One soft mode can dominate that part in a cell.", "known_error": "These weren't themselves checked against measurements. In 356 oxide cells both constants were a median 2% above those of a method in VASP, whose static constant erred by about 25% against measured oxides. That one was 1.6 to 1.8 times too high for five of nine films with much La or Zr, and only 0.4 to 0.6 of the four highest measured constants, those of Nb₂O₅, SrTa₂O₆, LaLuO₃ and a bismuth borate.", "electronic_dielectric_constant": 2.18, "static_dielectric_constant": 3.8, "mean_born_charges_e": {"B": 2.28, "O": -1.56, "P": 3.46, "Si": 3.25}}, "run_times": ["r²SCAN+rVV10 relaxation, perturbation theory with a field and Allen–Feldman sums in our DFT code (98 atoms): 420 s on 16 vCPUs (AMD EPYC)."]}